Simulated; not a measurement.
{"formula": "Ba6Sn7S20", "space_group": "C2/c", "property": "electric field gradients and quadrupole couplings", "method": {"name": "r²SCAN+rVV10", "program": "dft", "known_error": "In our tests on 74 crystals, 83 quadrupole couplings of various elements lay typically 10% from the measured ones, and within 25% four times in five, though small ones can be far off."}, "notes": ["The gradients are for atoms at rest. Vzz is the tensor's principal value of largest size. A coupling is the size of eQVzz/h, for the isotope's tabulated quadrupole moment Q (Stone, IAEA, INDC(NDS)-0833, 2021). A site's number counts its element's sites in the structure's order.", "Spin–orbit coupling is left out, which can move the gradients at and beside Sn. In our tests it moved some heavy elements' by next to nothing, and Bi's in Bi₂Se₃ by over half.", "The remaining notes are on the crystal's structure and ground state.", "The gap in r²SCAN+rVV10 is typically 20 to 30% too narrow, by our tests."], "caution": "Some of these results are doubtful; see the notes after them.", "values": {"sites": {"Ba1": {"Vzz_1e21_V_per_m2": 6.66, "asymmetry": 0.44, "isotope": "137Ba", "quadrupole_coupling_size_MHz": 38.0, "highest_NQR_line_MHz": 19.6}, "Ba2": {"Vzz_1e21_V_per_m2": 6.04, "asymmetry": 0.54, "isotope": "137Ba", "quadrupole_coupling_size_MHz": 34.4, "highest_NQR_line_MHz": 18.1}, "Ba3": {"Vzz_1e21_V_per_m2": 8.85, "asymmetry": 0.6, "isotope": "137Ba", "quadrupole_coupling_size_MHz": 50.5, "highest_NQR_line_MHz": 26.7}, "Sn1": {"Vzz_1e21_V_per_m2": 8.72, "asymmetry": 0.22}, "Sn2": {"Vzz_1e21_V_per_m2": -19.3, "asymmetry": 0.83}, "Sn3": {"Vzz_1e21_V_per_m2": 14.7, "asymmetry": 0.93}, "Sn4": {"Vzz_1e21_V_per_m2": 4.03, "asymmetry": 0.22}, "S1": {"Vzz_1e21_V_per_m2": 17.4, "asymmetry": 0.18, "Vzz_axis": "towards a neighbouring Sn", "isotope": "33S", "quadrupole_coupling_size_MHz": 29.2, "highest_NQR_line_MHz": 14.7}, "S2": {"Vzz_1e21_V_per_m2": 13.8, "asymmetry": 0.54, "Vzz_axis": "towards a neighbouring Sn", "isotope": "33S", "quadrupole_coupling_size_MHz": 23.1, "highest_NQR_line_MHz": 12.1}, "S3": {"Vzz_1e21_V_per_m2": -15.0, "asymmetry": 0.54, "Vzz_axis": "at 90° to its shortest bond (to Sn)", "isotope": "33S", "quadrupole_coupling_size_MHz": 25.2, "highest_NQR_line_MHz": 13.2}, "S4": {"Vzz_1e21_V_per_m2": -11.2, "asymmetry": 0.65, "Vzz_axis": "at 89° to its shortest bond (to Sn)", "isotope": "33S", "quadrupole_coupling_size_MHz": 18.7, "highest_NQR_line_MHz": 10.0}, "S5": {"Vzz_1e21_V_per_m2": -12.8, "asymmetry": 0.97, "Vzz_axis": "at 89° to its shortest bond (to Sn)", "isotope": "33S", "quadrupole_coupling_size_MHz": 21.6, "highest_NQR_line_MHz": 12.3}, "S6": {"Vzz_1e21_V_per_m2": 15.9, "asymmetry": 0.05, "Vzz_axis": "towards a neighbouring Sn", "isotope": "33S", "quadrupole_coupling_size_MHz": 26.7, "highest_NQR_line_MHz": 13.3}, "S7": {"Vzz_1e21_V_per_m2": 16.2, "asymmetry": 0.26, "Vzz_axis": "towards a neighbouring Sn", "isotope": "33S", "quadrupole_coupling_size_MHz": 27.2, "highest_NQR_line_MHz": 13.8}, "S8": {"Vzz_1e21_V_per_m2": 11.7, "asymmetry": 0.46, "Vzz_axis": "towards a neighbouring Sn", "isotope": "33S", "quadrupole_coupling_size_MHz": 19.7, "highest_NQR_line_MHz": 10.2}, "S9": {"Vzz_1e21_V_per_m2": 16.5, "asymmetry": 0.05, "Vzz_axis": "towards a neighbouring Sn", "isotope": "33S", "quadrupole_coupling_size_MHz": 27.7, "highest_NQR_line_MHz": 13.8}, "S10": {"Vzz_1e21_V_per_m2": 10.2, "asymmetry": 0.78, "Vzz_axis": "at 15° to its shortest bond (to Sn)", "isotope": "33S", "quadrupole_coupling_size_MHz": 17.1, "highest_NQR_line_MHz": 9.37}}}, "structure": {"cell": {"a": 24.554, "b": 6.366, "c": 23.123, "beta": 89.57}, "sites": [["Ba", "8f", 0.0366, 0.2407, 0.4241], ["Ba", "8f", 0.1557, 0.1991, 0.2005], ["Ba", "8f", 0.236, 0.1833, 0.3983], ["Sn", "4e", 0, 0.6539, 0.25], ["Sn", "8f", 0.088, 0.3975, 0.5978], ["Sn", "8f", 0.1427, 0.2636, 0.823], ["Sn", "8f", 0.1737, 0.298, 0.9989], ["S", "8f", 0.0081, 0.2567, 0.5573], ["S", "8f", 0.0344, 0.406, 0.1819], ["S", "8f", 0.0623, 0.0779, 0.7866], ["S", "8f", 0.0981, 0.2262, 0.0709], ["S", "8f", 0.1292, 0.1075, 0.9209], ["S", "8f", 0.1341, 0.3714, 0.3302], ["S", "8f", 0.1538, 0.2914, 0.6669], ["S", "8f", 0.1587, 0.3294, 0.506], ["S", "8f", 0.222, 0.1011, 0.7857], ["S", "8f", 0.2395, 0.1723, 0.07]], "relaxed_in": "r²SCAN+rVV10", "starting_structure": "a measured one from the Crystallography Open Database"}, "ground_state": {"method": "r²SCAN+rVV10", "program": "dft", "energy_above_hull_meV_per_atom": 18, "magnetic_order": "none"}, "notes_on_the_results": {"notes": ["By Löwdin's projections, S1's p orbital along the axis of Vzz holds 1.28 electrons, and the two across it 1.72 each on average; S7's p orbital along the axis of Vzz holds 1.30 electrons, and the two across it 1.71 each on average; S9's p orbital along the axis of Vzz holds 1.30 electrons, and the two across it 1.70 each on average. These counts move charge from anions to cations, so they compare only between sites with like neighbours, and to about 0.03 electron. In our tests such counts followed large changes of a gradient, but not always those of about 10%.", "Where the asymmetry is near 1, Vzz's sign and axis say little."]}, "run_times": {"this_property": ["r²SCAN+rVV10 single point with electric field gradients (66 atoms, 24 k-points): 76 s on 16 vCPUs (AMD EPYC).", "r²SCAN+rVV10 single point (66 atoms, 24 k-points): 2.5 min on 16 vCPUs (AMD EPYC).", "Together these used 60 vCPU-minutes."]}}